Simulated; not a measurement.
{"formula": "Tb3Ru2Ge3", "space_group": "Cmcm", "property": "electric field gradients and quadrupole couplings", "method": {"name": "r²SCAN", "program": "our DFT code", "known_error": "In our tests on 74 crystals, 83 quadrupole couplings of various elements lay typically 10% from the measured ones, and within 25% four times in five, though small ones can be far off."}, "notes": ["The gradients are for atoms at rest. Vzz is the tensor's principal value of largest size. A coupling is the size of eQVzz/h, for the isotope's tabulated quadrupole moment Q (Stone, IAEA, INDC(NDS)-0833, 2021). A site's number counts its element's sites in the structure's order.", "In our tests on five metals of lanthanides with 4f in the core, each relaxed in both codes, our DFT code's and VASP's gradients at atoms other than the lanthanide and Pt differed by up to a quarter, and small ones and their asymmetries by more.", "Any hyperfine field from the 4f moments of Tb is left out.", "The remaining notes are on the crystal's structure and ground state.", "Tb is calculated as trivalent, with its 4f electrons held in the core, so their moment and levels are left out. Its PAW file is pslibrary's, regenerated with an added f projector that was set by agreement with VASP."], "caution": "Some of these results are doubtful; see the notes after them.", "values": {"sites": {"Tb1": {"Vzz_1e21_V_per_m2": null}, "Tb2": {"Vzz_1e21_V_per_m2": null}, "Ru": {"Vzz_1e21_V_per_m2": -5.72, "asymmetry": 0.49, "isotope": "101Ru", "quadrupole_coupling_size_MHz": 63.6, "highest_NQR_line_MHz": 18.3}, "Ge1": {"Vzz_1e21_V_per_m2": -3.97, "asymmetry": 0.43, "Vzz_axis": "along a", "isotope": "73Ge", "quadrupole_coupling_size_MHz": 18.8, "highest_NQR_line_MHz": 3.09}, "Ge2": {"Vzz_1e21_V_per_m2": 7.96, "asymmetry": 0.98, "isotope": "73Ge", "quadrupole_coupling_size_MHz": 37.7, "highest_NQR_line_MHz": 5.77}}}, "structure": {"cell": {"a": 4.248, "b": 10.872, "c": 13.965}, "sites": [["Tb", "4c", 0, 0.1457, 0.25], ["Tb", "8f", 0, 0.4206, 0.1126], ["Ru", "8f", 0, 0.286, 0.5817], ["Ge", "4c", 0, 0.8339, 0.25], ["Ge", "8f", 0, 0.118, 0.0405]], "relaxed_in": "r²SCAN", "starting_structure": "a calculated one from the Materials Project"}, "ground_state": {"method": "r²SCAN", "program": "our DFT code", "energy_above_hull_meV_per_atom": 18, "magnetic_order_without_4f_moments": "none"}, "notes_on_the_results": {"notes": ["In 10²¹ V/m², Vzz comes out as +12.6 (asymmetry 0.94) at Tb1 and −7.59 (asymmetry 0.41) at Tb2. That isn't given as a value, since the 4f electrons are frozen as a round shell, which leaves out their own gradient.", "By Löwdin's projections, Ge1's p orbital along the axis of Vzz holds 1.10 electrons, and the two across it 1.06 each on average; Ge2's p orbital along the axis of Vzz holds 0.90 electrons, and the two across it 1.02 each on average. These counts move charge from anions to cations, so they compare only between sites with like neighbours, and to about 0.03 electron. In our tests an imbalance of under 0.2 electron followed the gradient poorly.", "At Ru, a coarser mesh of k-points may change the gradient by up to a quarter, or by 0.04 × 10²¹ V/m² where it is small.", "Where the asymmetry is near 1, Vzz's sign and axis say little."]}, "run_times": {"this_property": ["Our DFT code, r²SCAN single point with electric field gradients, 2 runs (16 atoms): 19 s (288 k-points) and 37 s (648 k-points) on 16 vCPUs (AMD EPYC).", "Our DFT code, r²SCAN single point (16 atoms, 288 k-points): 23 s on 16 vCPUs (AMD EPYC).", "Together these used 21 vCPU-minutes."]}}